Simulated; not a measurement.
{"formula": "Na3Hg2PdO6", "space_group": "C2/m", "property": "band gap", "method": {"name": "HSE06, without phonons or spin–orbit coupling", "program": "The DFT code, with its own PAW data", "known_error": "We have no test on such magnets, and in our tests on 44 magnetic insulators of 3d metals HSE06 missed the measured gap by 0.7 eV on average."}, "notes": ["HSE06 with spin–orbit coupling isn't set up here for magnets.", "Spin–orbit coupling, which is left out, may change this gap.", "The remaining notes are on the crystal's structure and ground state.", "Without a U, r²SCAN can turn an insulating oxide or halide with moments into a metal.", "r²SCAN can give a metal moments that are too large, or that the real one lacks, and can choose the wrong order."], "caution": "The crystal's structure or ground state is in some doubt; see the notes after the results.", "values": {"band_gap_eV": 0.39, "gap_type": null, "least_direct_gap_eV": null, "band_gap_with_spin_orbit_eV": null, "sizes_of_the_largest_moments_within_atomic_spheres_μB": {"O": 0.24, "Hg": 0.14}}, "structure": {"cell": {"a": 5.957, "b": 9.757, "c": 5.762, "beta": 114.04}, "sites": [["Na", "2a", 0, 0, 0], ["Na", "4g", 0, 0.3327, 0], ["Hg", "4h", 0, 0.1719, 0.5], ["Pd", "2d", 0, 0.5, 0.5], ["O", "4i", 0.2747, 0, 0.6832], ["O", "8j", 0.2079, 0.3519, 0.7335]], "relaxed_in": "r²SCAN", "starting_structure": "a calculated one from the Alexandria database"}, "ground_state": {"method": "r²SCAN", "program": "dft", "energy_above_hull_meV_per_atom": 72, "band_gap_eV": 0.0, "band_gap_with_spin_orbit_eV": 0.0, "magnetic_order": "antiferromagnetic", "kind_of_order_is_decided_in_this_method": false}, "notes_on_the_results": {"notes": ["The band edges were sought over the whole zone, but the least direct gap wasn't.", "HSE06's state is the lowest that the DFT code found in a search among other orbitals, spin states and valences, in the ground state's cell and magnetic order.", "It lies 0.8 meV per atom below the state that HSE06 reaches without a search, which over the whole zone has no gap, or one under 0.05 eV.", "So the result hangs on a very small difference in energy.", "Atoms of O whose moments are alike in size in r²SCAN, at about 0.13 μB, have from 0.07 to 0.24 μB in it.", "Its electrons have less symmetry than the structure, which wasn't relaxed in that state.", "A distortion would probably widen the gap.", "The search can miss a lower state, and doesn't try orders of the charges or orbitals that need a larger cell.", "The gap is from a k-mesh of 54 points, and is 11% wider on one of 128.", "The remaining notes are on the crystal's structure and ground state.", "The magnetic order is undecided, since the lowest states are too close to rank with confidence."]}, "run_times": {"this_property": ["HSE06 single point (24 atoms, 54 k-points, spin-polarised): 1.7 min on 16 vCPUs (Intel Xeon).", "HSE06 search for a lower state of the electrons (24 atoms, 54 k-points, spin-polarised): 27 min on 16 vCPUs (Intel Xeon).", "HSE06 single point with a search for the band edges (24 atoms, 54 k-points, spin-polarised): 2.1 min on 16 vCPUs (Intel Xeon).", "HSE06 single point with a search for the band edges, on a denser k-mesh (24 atoms, 128 k-points, spin-polarised): 5.4 min on 16 vCPUs (Intel Xeon).", "HSE06 single point, repeated for the band edges of the state without a search (24 atoms, 54 k-points, spin-polarised): 66 s on 16 vCPUs (Intel Xeon).", "HSE06 single point for the band edges of the state without a search (24 atoms, 54 k-points, spin-polarised): 2.1 min on 16 vCPUs (Intel Xeon).", "Together these used 11 vCPU-hours."]}}